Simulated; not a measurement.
{"formula": "RhCuGa2", "space_group": "Cmme", "property": "optical response and colour of a metal", "method": {"name": "r²SCAN", "program": "dft", "known_error": "In our tests on 21 metals, its reflectance near 633 nm missed the measured one by 4 percentage points in the median, but by 19 to 28 in copper, TiN and AuAl₂, and in an earlier test by 38 in VN."}, "notes": ["The spectrum is that of independent particles, without local fields or spin–orbit coupling. The free electrons' damping isn't calculated, but taken as 0.1 eV. The transitions between bands are smeared by 0.1 eV, and their lifetimes, which would smooth peaks and dips, are left out.", "A reflectance is a flat surface's at normal incidence, and the colour is that of its mirror reflection in daylight. They and ε are means over polarisations. The film is free-standing and has that mean ε, and the sunlight is AM1.5G. The sphere is far smaller than the wavelength, and a value for a range is a mean over photon energy.", "r²SCAN puts the filled d bands of Cu too high, so any transitions from them begin too low, in a true metal by some tenths of an eV.", "The lowest plasmon is taken as the first energy at which ε₁ rises through zero with an ε₂ under 2, or under 5 if that zero is sharp. The strongest peak of energy loss can lie far higher. Over 8 eV ε₁ often grazes zero, so the plasmon can be many eV wide, and another zero could have counted. Its energy hasn't been tested against measurement."], "structure": {"cell": {"a": 5.092, "b": 8.175, "c": 5.157}, "sites": [["Rh", "4g", 0, 0.25, 0.3174], ["Cu", "4a", 0.25, 0, 0], ["Ga", "4b", 0.25, 0, 0.5], ["Ga", "4g", 0, 0.25, 0.8266]], "relaxed_in": "r²SCAN", "starting_structure": "a calculated one, made by putting other elements into a structure from the Materials Project or the Crystallography Open Database and relaxing it with the learned potential PET-OMat"}, "values": {"unscreened_plasma_energy_of_free_electrons_eV": 2.28, "least_unscreened_plasma_energy_over_polarisations_eV": 2.11, "polarisation_of_plasmon_and_onset": "along a", "lowest_plasmon_eV": 16.27, "interband_onset_eV": 0.34, "reflectance_percent": {"450 nm": 54, "550 nm": 54, "633 nm": 56, "650 nm": 56}, "permittivity_at_633_nm": {"ε1": 6.9, "ε2": 28}, "interband_ε2": {"0.5 eV": 8.1, "0.75 eV": 17, "1 eV": 22, "1.25 eV": 31, "1.5 eV": 33, "2 eV": 27, "3 eV": 20, "5 eV": 11}, "colour_CIELAB": {"L*": 78, "a*": 1, "b*": 0, "C*": 1}, "sunlight_absorbed_by_an_opaque_piece_percent": 45, "daylight_through_a_10_nm_film_percent": 18, "width_of_hyperbolic_range_eV": 0.0, "absorption_of_a_small_sphere_in_water_um2_per_um3": {"400 to 700 nm": 10, "700 to 1350 nm": 2.7}, "mean_interband_ε2_from_800_to_2500_nm": 23}, "ground_state": {"method": "r²SCAN", "program": "dft", "energy_above_hull_meV_per_atom": 0, "magnetic_order": "none"}, "notes_on_the_results": {"notes": ["The free electrons' plasma energy is 2.28 eV (2.5 along a, 2.1 along b and 2.2 along c). The plasmon is given for light polarised along a, where the crystal conducts best. That polarisation's ε₁ first rises through zero at 0.37 eV, but with an ε₂ of 13 that is too damped to count as a plasmon. The lowest zero that is sharp, or has little loss, is the plasmon at 16.27 eV.", "Up to 8 eV, the mean ε₂ of the transitions between bands has a local peak of 36 at 1.6 eV. For light polarised along a, the ε₂ of the transitions between bands first reaches 1 at 0.34 eV. A clear window, in which it stays under 1 just above the plasmon, is looked for only where the plasmon lies under 5 eV.", "At 633 nm, depending on the polarisation, it reflects 57% along a, 52% along b and 58% along c, a contrast of 6 points.", "The absorption of a small sphere of it in water has no strong, clear peak between 0.5 and 5 eV, but rises to 44 μm² per μm³ by 5 eV. The sphere's plasmon needs ε₁ near −3.5 and a small ε₂.", "From 3.25 eV to 4.88 eV, ε₁ is negative for one polarisation and positive for another, and that is the widest of several such stretches. But to count as hyperbolic it has to be larger in size than ε₂ in both, and no such range is 0.05 eV wide. Within that stretch it comes nearest at 4.24 eV, where ε is −0.29 + 11i along a, 4.4 + 13i along b and −2.7 + 11i along c."]}, "run_times": {"this_property": ["r²SCAN single point with independent-particle optics (8 atoms, 576 k-points, 288-point k-mesh for the optics, 108 bands, k·p interpolation between the k-points): 1.7 min on 4 vCPUs (AMD EPYC)."]}}